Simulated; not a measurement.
{"material": "amorphous SiO₂/largely crystalline HfO₂ with an oxide layer of 75% Ga and 25% Sc", "family": "dipole layers between amorphous silica and largely crystalline hafnia", "design": {"dopant": "Sc", "codopant": "Ga", "share": 75}, "added_cations_1e14_per_cm2": {"Ga": 5.44, "Sc": 1.81}, "method": "Learned potentials made this structure. NEP89 quenched the two films, and PET-MAD relaxed them, and then, with every mass set to 25 u, melted the middle of the stack at 5000 K, held it at 3200 K for 4.5 ps, cooled it to 1400 K in 9 ps and then to 100 K, and relaxed it. r²SCAN at 500 eV (PAW, Γ point, dipole correction) then relaxed it for up to 12 steps, towards 0.12 eV/Å. Atoms tagged 0 stayed where the potentials put them, and those tagged 2 moved as one body. The undoped stacks' and crystalline oxides' values were calculated beforehand in the DFT code, with the same PAW files. A threshold shift is the vacuum step of a blank, which is the same stack with a layer of HfO₂, less this stack's.", "check_against_measurements": "This method missed its check: for six elements, differences between mean shifts were 0.32 V off, where 0.25 was allowed and predicting no change gives 0.44. That supports a large change's direction, and not its size. The other quantities are unchecked. No measured shift was compared for Ga. Measured with Sc alone, in other stacks: −0.05 V for a whole film of its oxide, with fixed charge taken out (Adachi et al., ECS Transactions 11(4), 157, 2007).", "limits": "There is no silicon channel, gate metal or fixed charge, and the layer was put at the interface by hand. The potentials have no explicit long-range electrostatics. PET-MAD's energies favour large dipoles more than r²SCAN's do, so it probably exaggerates differences between layers. The slab's free faces can set its gap. The melt's height is fixed by an assumed volume for each oxide, which the added thickness mostly repeats.", "note": "This is one small glass. Its step scatters from glass to glass by 0.6 to 1.2 V, depending on the layer, so only the mean of many is a prediction. A state's shares are as the DFT code divides it among the atoms, and another division would give other shares.", "zero_of_the_shifts": "The blank only adds HfO₂ to HfO₂, which should shift nothing, yet its vacuum step lies 0.26 ± 0.05 V from that of the stack with no layer, for an unknown cause. So the zero of these shifts is unsure by about that much, and those from the blank were mostly more negative than the measured ones.", "threshold_shift_of_all_cells_V": {"mean": 0.043, "standard_error": 0.068, "cells": 127, "mean_from_the_stack_with_no_layer": 0.308}, "r2SCAN": {"vacuum_step_hafnia_less_silica_eV": -2.058, "slab_gap_eV": 3.917, "highest_filled_state_shares": {"O": 0.94, "Si": 0.01, "Hf": 0.01, "Ga": 0.04, "Sc": 0.0}, "lowest_empty_state_shares": {"O": 0.4, "Si": 0.0, "Hf": 0.59, "Ga": 0.01, "Sc": 0.0}, "threshold_shift_V": 0.431, "largest_force_left_eV_per_angstrom": 0.163, "dopants": {"Ga": {"effective_coordination_number": 3.85, "oxygen_bond_angstrom": 1.848, "share_of_its_oxygens_on_Si": 0.35, "share_of_its_oxygens_on_Hf": 0.47}, "Sc": {"effective_coordination_number": 3.61, "oxygen_bond_angstrom": 1.978, "share_of_its_oxygens_on_Si": 0.86, "share_of_its_oxygens_on_Hf": 0.14}}, "Si_O_Si_bridges": 41, "oxygens_on_one_Si": 14, "O_O_bonds": 0}, "structure_from_the_learned_potentials": {"cell_angstrom": [10.5, 10.5, 29.0], "elements": "O O O Si O Si Si Si O O O O O O Si O Si Si O O O O O O Si O Si O O Si Si Si O Si O O O Si Si O O O O O O O O Si O O O Si O Si O O O O O O Si O Si O Si O Si O Si O Si O O O O O O O Hf O O O O O O Hf Hf Hf O Hf O Hf O O Hf O O O O O O O O O O Hf O O Hf O O O O Hf O Hf Hf O O O O Hf O Hf O O Hf O O O Hf Hf O O Hf Hf Hf Hf O Hf Hf O O Hf O Ga O O O Ga O Sc O Ga O O Ga O O Sc Ga O Ga O", "tags": "10100011111111100111100011000101010111110011101110101110000000100111000011211211212212221111122212121121122211221111222221211221111121222221222111111111111111111111", "positions_angstrom": [[6.283, 8.964, 14.938], [4.009, 0.845, 5.958], [1.49, 0.501, 16.25], [4.506, 9.771, 6.073], [3.148, 3.468, 6.425], [2.521, 4.906, 7.022], [3.293, 5.078, 9.98], [9.233, 2.997, 9.503], [7.735, 9.844, 12.321], [10.242, 5.539, 11.739], [7.962, 5.34, 17.579], [8.802, 7.949, 16.248], [1.774, 5.34, 10.402], [9.183, 7.746, 12.383], [4.494, 10.176, 11.154], [4.399, 2.02, 8.318], [7.486, 9.611, 6.264], [4.352, 2.234, 9.91], [3.569, 3.056, 14.158], [0.982, 2.333, 14.428], [8.673, 8.795, 10.03], [7.993, 0.663, 6.123], [10.472, 0.589, 6.507], [8.596, 8.468, 5.85], [8.021, 8.505, 11.512], [6.548, 5.081, 10.413], [9.773, 7.464, 6.406], [3.448, 8.718, 5.362], [9.188, 4.302, 8.535], [0.459, 0.981, 15.11], [3.411, 1.947, 7.02], [7.126, 5.017, 16.171], [0.634, 7.739, 5.516], [2.037, 3.554, 14.085], [2.069, 1.305, 7.679], [8.282, 2.463, 17.681], [1.227, 7.535, 12.977], [0.069, 7.131, 11.838], [0.786, 4.375, 11.259], [8.21, 3.101, 10.737], [2.666, 6.396, 6.314], [0.243, 10.16, 8.903], [6.71, 7.509, 11.39], [3.564, 3.548, 10.398], [1.585, 3.881, 12.56], [9.349, 5.873, 6.333], [5.657, 9.817, 10.027], [8.183, 2.324, 15.985], [0.511, 7.88, 10.458], [8.902, 1.745, 8.401], [5.86, 2.446, 10.4], [9.834, 4.478, 7.047], [4.269, 6.141, 10.707], [6.715, 3.607, 11.139], [0.165, 3.169, 10.334], [1.863, 9.152, 7.202], [10.144, 7.732, 7.983], [6.03, 9.548, 5.491], [9.42, 3.087, 6.241], [0.948, 4.583, 7.196], [9.185, 1.55, 6.801], [3.348, 5.159, 8.379], [5.829, 6.548, 10.397], [7.209, 9.273, 7.827], [2.166, 7.961, 6.087], [3.663, 0.943, 10.571], [10.142, 8.676, 9.326], [6.361, 3.581, 12.723], [1.078, 0.036, 7.563], [4.611, 9.432, 7.67], [5.838, 8.989, 8.625], [5.655, 7.423, 9.014], [5.692, 4.183, 16.213], [1.011, 7.556, 16.065], [1.661, 4.212, 23.586], [5.695, 2.46, 18.164], [8.137, 10.096, 17.674], [4.1, 0.703, 23.636], [9.751, 0.759, 18.276], [8.312, 4.166, 19.79], [1.696, 2.465, 21.629], [5.931, 9.008, 17.8], [1.66, 0.712, 23.582], [6.913, 7.706, 23.587], [0.539, 0.721, 19.949], [5.538, 4.206, 22.113], [0.289, 4.208, 22.11], [8.206, 5.955, 23.21], [0.243, 5.836, 18.017], [7.112, 2.426, 19.557], [3.007, 0.704, 19.664], [1.789, 5.949, 19.516], [5.55, 5.985, 18.171], [4.103, 4.205, 23.637], [5.537, 0.704, 22.114], [9.35, 0.708, 23.638], [3.213, 9.449, 17.801], [1.698, 9.456, 21.628], [7.014, 1.631, 15.105], [9.353, 4.207, 23.636], [0.346, 2.534, 18.112], [0.565, 7.677, 19.917], [9.669, 2.46, 21.82], [0.01, 10.187, 14.238], [0.509, 4.235, 19.973], [8.204, 9.455, 23.212], [9.674, 9.46, 21.823], [4.421, 2.455, 21.823], [7.155, 9.451, 19.465], [3.054, 4.244, 19.771], [6.948, 5.957, 21.627], [9.672, 5.957, 21.817], [3.045, 7.672, 19.641], [4.482, 4.17, 18.281], [5.86, 7.742, 19.992], [9.668, 4.168, 18.357], [8.203, 2.457, 23.213], [4.422, 9.454, 21.82], [6.949, 9.451, 21.63], [6.912, 4.209, 23.583], [1.662, 7.706, 23.58], [4.416, 0.872, 18.146], [1.698, 5.954, 21.624], [9.951, 7.703, 17.757], [0.301, 9.5, 18.112], [4.423, 5.954, 21.82], [0.286, 0.71, 22.113], [9.552, 1.408, 15.921], [3.218, 2.54, 17.911], [5.783, 4.204, 19.959], [1.855, 9.449, 19.493], [1.901, 2.477, 19.504], [9.354, 7.705, 23.633], [5.804, 0.56, 19.84], [0.289, 7.706, 22.108], [5.541, 7.704, 22.113], [2.953, 5.954, 23.209], [2.952, 2.456, 23.212], [4.102, 7.704, 23.637], [7.072, 5.997, 19.489], [2.954, 9.453, 23.211], [6.946, 2.455, 21.63], [6.909, 0.705, 23.583], [4.401, 7.665, 18.155], [8.384, 0.794, 19.782], [3.153, 8.084, 12.867], [5.081, 0.126, 12.603], [2.676, 9.152, 14.395], [1.856, 4.822, 15.1], [5.386, 7.289, 14.788], [4.044, 7.328, 16.13], [6.624, 0.018, 13.694], [8.221, 3.897, 15.542], [0.858, 8.609, 14.534], [8.321, 7.654, 19.128], [4.512, 0.626, 16.177], [7.313, 8.944, 16.441], [2.966, 5.781, 17.772], [3.47, 8.949, 11.348], [5.449, 3.112, 14.406], [3.064, 10.096, 15.906], [4.332, 6.864, 13.426], [2.408, 6.279, 16.015], [6.838, 6.292, 15.268]]}, "structure_after_r2SCAN": {"cell_angstrom": [10.5, 10.5, 29.0], "elements": "O O O Si O Si Si Si O O O O O O Si O Si Si O O O O O O Si O Si O O Si Si Si O Si O O O Si Si O O O O O O O O Si O O O Si O Si O O O O O O Si O Si O Si O Si O Si O Si O O O O O O O Hf O O O O O O Hf Hf Hf O Hf O Hf O O Hf O O O O O O O O O O Hf O O Hf O O O O Hf O Hf Hf O O O O Hf O Hf O O Hf O O O Hf Hf O O Hf Hf Hf Hf O Hf Hf O O Hf O Ga O O O Ga O Sc O Ga O O Ga O O Sc Ga O Ga O", "tags": "10100011111111100111100011000101010111110011101110101110000000100111000011211211212212221111122212121121122211221111222221211221111121222221222111111111111111111111", "positions_angstrom": [[6.358, 8.157, 14.665], [4.009, 0.845, 5.958], [1.646, -0.096, 15.953], [4.506, 9.771, 6.073], [3.148, 3.468, 6.425], [2.521, 4.906, 7.022], [3.33, 5.026, 9.967], [9.253, 2.966, 9.452], [7.746, 9.584, 12.437], [10.177, 5.304, 11.495], [8.072, 4.57, 17.256], [9.026, 7.156, 15.868], [1.815, 5.217, 10.429], [9.28, 7.504, 12.28], [4.63, 10.204, 11.208], [4.399, 2.02, 8.318], [7.486, 9.611, 6.264], [4.412, 2.185, 9.901], [3.58, 2.595, 13.803], [1.079, 1.695, 14.069], [8.71, 8.757, 10.062], [7.993, 0.663, 6.123], [10.472, 0.589, 6.507], [8.596, 8.468, 5.85], [8.095, 8.338, 11.524], [6.478, 4.995, 10.317], [9.773, 7.464, 6.406], [3.448, 8.718, 5.362], [9.188, 4.302, 8.535], [0.62, 0.342, 14.783], [3.411, 1.947, 7.02], [7.26, 4.272, 15.819], [0.634, 7.739, 5.516], [2.033, 3.008, 13.823], [2.069, 1.305, 7.679], [8.426, 1.736, 17.339], [1.369, 7.032, 12.702], [0.113, 6.867, 11.627], [0.786, 4.168, 11.13], [8.282, 3.109, 10.718], [2.666, 6.396, 6.314], [0.243, 10.16, 8.903], [6.759, 7.371, 11.368], [3.696, 3.533, 10.42], [1.49, 3.543, 12.408], [9.349, 5.873, 6.333], [5.735, 9.83, 10.033], [8.352, 1.662, 15.655], [0.562, 7.779, 10.355], [8.902, 1.745, 8.401], [5.954, 2.348, 10.3], [9.834, 4.478, 7.047], [4.241, 6.184, 10.638], [6.756, 3.54, 11.052], [0.242, 2.998, 10.14], [1.863, 9.152, 7.202], [10.144, 7.732, 7.983], [6.03, 9.548, 5.491], [9.42, 3.087, 6.241], [0.948, 4.583, 7.196], [9.185, 1.55, 6.801], [3.348, 5.159, 8.379], [5.839, 6.494, 10.344], [7.209, 9.273, 7.827], [2.166, 7.961, 6.087], [3.72, 0.904, 10.594], [10.159, 8.666, 9.317], [6.389, 3.462, 12.621], [1.078, 0.036, 7.563], [4.611, 9.432, 7.67], [5.838, 8.989, 8.625], [5.655, 7.423, 9.014], [5.844, 3.428, 15.834], [1.197, 6.883, 15.823], [1.796, 3.438, 23.211], [5.858, 1.709, 17.804], [8.308, 9.298, 17.274], [4.235, -0.071, 23.26], [9.903, -0.008, 17.885], [8.47, 3.398, 19.456], [1.831, 1.691, 21.254], [6.108, 8.213, 17.446], [1.795, -0.062, 23.207], [7.048, 6.932, 23.211], [0.685, -0.042, 19.577], [5.673, 3.432, 21.737], [0.424, 3.435, 21.735], [8.341, 5.181, 22.835], [0.388, 5.077, 17.671], [7.274, 1.672, 19.19], [3.164, -0.045, 19.315], [1.934, 5.178, 19.152], [5.683, 5.22, 17.829], [4.238, 3.431, 23.261], [5.672, -0.07, 21.738], [9.485, -0.066, 23.263], [3.384, 8.733, 17.461], [1.833, 8.683, 21.253], [7.123, 1.028, 14.858], [9.488, 3.433, 23.261], [0.48, 1.784, 17.762], [0.697, 6.917, 19.549], [9.804, 1.686, 21.445], [0.224, 9.539, 13.925], [0.653, 3.471, 19.611], [8.339, 8.681, 22.836], [9.809, 8.686, 21.447], [4.556, 1.681, 21.448], [7.323, 8.68, 19.084], [3.2, 3.466, 19.414], [7.083, 5.184, 21.252], [9.807, 5.183, 21.442], [3.171, 6.919, 19.28], [4.631, 3.412, 17.908], [5.994, 6.98, 19.631], [9.805, 3.418, 18.0], [8.338, 1.683, 22.838], [4.557, 8.68, 21.445], [7.084, 8.677, 21.254], [7.047, 3.435, 23.208], [1.797, 6.932, 23.205], [4.59, 0.132, 17.807], [1.834, 5.18, 21.249], [10.129, 6.949, 17.415], [0.472, 8.755, 17.746], [4.558, 5.181, 21.445], [0.422, -0.064, 21.738], [9.697, 0.726, 15.581], [3.374, 1.771, 17.547], [5.928, 3.437, 19.59], [2.009, 8.702, 19.134], [2.044, 1.719, 19.128], [9.489, 6.931, 23.258], [5.949, -0.216, 19.46], [0.424, 6.932, 21.733], [5.676, 6.93, 21.738], [3.088, 5.18, 22.833], [3.087, 1.682, 22.836], [4.237, 6.93, 23.262], [7.21, 5.23, 19.124], [3.089, 8.679, 22.835], [7.081, 1.681, 21.255], [7.044, -0.068, 23.208], [4.557, 6.911, 17.818], [8.531, 0.021, 19.397], [3.3, 7.551, 12.586], [5.235, 0.352, 12.611], [2.839, 8.468, 14.196], [1.82, 4.138, 14.963], [5.488, 6.498, 14.463], [4.19, 6.549, 15.833], [6.477, -0.569, 13.805], [8.446, 3.229, 15.224], [1.016, 7.964, 14.321], [8.46, 6.891, 18.768], [4.737, -0.121, 15.804], [7.489, 8.038, 16.094], [3.114, 5.013, 17.449], [3.782, 8.88, 11.51], [5.458, 2.37, 13.92], [3.195, 9.449, 15.641], [4.327, 6.198, 13.165], [2.552, 5.585, 15.715], [6.977, 5.62, 15.027]]}, "run_times": ["melt and quench of 2 cells with the learned potential PET-MAD, 64 runs (164 atoms): 2,055 to 5,384 s each on 4 vCPUs (AMD EPYC, Intel Xeon).", "r²SCAN relaxation, 128 runs (164 atoms): 103 to 858 s each on 16 vCPUs (AMD EPYC, Intel Xeon).", "HSE06 single point, 4 runs (164 atoms): 388 to 704 s each on 16 vCPUs (AMD EPYC, Intel Xeon)."]}